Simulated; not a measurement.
{"formula": "C14H14Cu2I2N4", "space_group": "P-1", "property": "spin–orbit splittings at the band edges", "method": {"name": "r²SCAN with spin–orbit coupling", "program": "dft", "known_error": "In our tests on 11 semiconductors with no atom heavier than tellurium, r²SCAN's split-off energies were typically 5% under the measured ones (in Carrier and Wei, arXiv:cond-mat/0403409), while its gaps are usually too narrow, and its spin splittings have had only one test against measurement (Sakano et al., arXiv:1205.3005)."}, "notes": ["The bands, and so the gap, were made self-consistent with spin–orbit coupling, with no atom moved.", "The crystal has an inversion, which with time reversal keeps every level twofold, so no band's spins are split.", "Coordinates of k are in the reciprocal axes of the conventional cell.", "The remaining notes are on the crystal's structure and ground state.", "r²SCAN binds monovalent Cu in halides too weakly against divalent Cu and the metal, by 0.3 to 0.5 eV for each Cu atom in our tests against measurement. So it makes the real CuCl, CuBr and CuI unstable, and halides with less Cu too stable.", "r²SCAN+rVV10 puts Cu's and Ag's filled d levels too high, so such a compound's gap is typically 0.6 to 1.1 eV too narrow, and can close."], "values": {"r²SCAN_gap_without_the_coupling_eV": 1.27, "r²SCAN_gap_with_the_coupling_eV": 1.24, "valence_top_at": "zone-boundary point k = (0.5, 0, 0)", "conduction_bottom_at": "near k = (0.08, −0.17, 0.42)", "valence_spin_splitting_meV": 0, "valence_spin_splitting_coefficient_α_eV_Å": 0, "conduction_spin_splitting_meV": 0, "conduction_spin_splitting_coefficient_α_eV_Å": 0}, "structure": {"cell": {"a": 7.659, "b": 8.025, "c": 8.108, "alpha": 117.74, "beta": 89.98, "gamma": 109.75}, "sites": [["Cu", "2i", 0.1635, 0.397, 0.3694], ["C", "2i", 0.0423, 0.0198, 0.9226], ["C", "2i", 0.1561, 0.0117, 0.3183], ["C", "2i", 0.3165, 0.0589, 0.6138], ["C", "2i", 0.3119, 0.1197, 0.4789], ["C", "2i", 0.3869, 0.6605, 0.2271], ["C", "2i", 0.4676, 0.1754, 0.7657], ["C", "2i", 0.4669, 0.283, 0.4939], ["N", "2i", 0.099, 0.1061, 0.2519], ["N", "2i", 0.3831, 0.611, 0.3651], ["H", "2i", 0.0881, 0.182, 0.9673], ["H", "2i", 0.0874, 0.8461, 0.2553], ["H", "2i", 0.1635, 0.9744, 0.8992], ["H", "2i", 0.204, 0.9239, 0.5989], ["H", "2i", 0.2656, 0.5695, 0.1119], ["H", "2i", 0.477, 0.1387, 0.8774], ["H", "2i", 0.4749, 0.3228, 0.3825], ["I", "2i", 0.1418, 0.5501, 0.7432]], "relaxed_in": "r²SCAN+rVV10", "starting_structure": "a measured one from the Crystallography Open Database"}, "ground_state": {"method": "r²SCAN+rVV10", "program": "dft", "energy_above_hull_meV_per_atom": 225, "magnetic_order": "none"}, "notes_on_the_results": {"notes": ["Without the coupling, neither edge is a threefold level that lies clear of the other bands, so no split-off energy is given."]}, "run_times": {"this_property": ["r²SCAN single point, 2 runs (36 atoms): 13 s (3×3×3 k-mesh) and 15 s (100 k-points) on 16 vCPUs (AMD EPYC).", "r²SCAN single point with band energies, 2 runs (36 atoms, 3×3×3 k-mesh): 14 s (bands at 54 k-points) and 19 s (bands at 125 k-points) on 16 vCPUs (AMD EPYC).", "r²SCAN+SOC single point with band energies (36 atoms, 3×3×3 k-mesh, with a search for the band edges over many further k-points): 23 s on 16 vCPUs (AMD EPYC).", "Together these used 22 vCPU-minutes."]}}